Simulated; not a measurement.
{"formula": "AgGa2AsSe2", "space_group": "I-4m2", "property": "point defect", "of": {"defect": "As vacancy"}, "method": {"name": "r²SCAN+rVV10 supercell at one k-point, searched from several starting structures in PBEsol, corrected for its size, and set against HSE06's band edges", "program": "VASP 6.6.1, with our DFT code for the band edges and the permittivity, and pydefect 0.10.1 for the correction", "known_error": "Seven anion vacancies' levels were 0.6 eV from measured ones on average; formation energies were 0.5 eV off for Schottky and Frenkel pairs, nearly all in halides, and a like calculation of neutral oxygen vacancies was 0.8 eV off."}, "notes": ["The remaining notes are on the crystal's structure and ground state.", "r²SCAN+rVV10 puts Cu's and Ag's filled d levels too high, so such a compound's gap is typically 0.6 to 1.1 eV too narrow, and can close."], "caution": "Some of these results are doubtful; see the notes after them.", "structure": {"cell": {"a": 3.963, "c": 18.236}, "sites": [["Ag", "2a", 0, 0, 0], ["Ga", "4e", 0, 0, 0.3273], ["As", "2c", 0, 0.5, 0.25], ["Se", "4f", 0, 0.5, 0.5946]], "relaxed_in": "r²SCAN+rVV10", "starting_structure": "a calculated one, made by putting other elements into a structure from the Materials Project or the Crystallography Open Database and relaxing it with the learned potential PET-OMat"}, "values": {"host_band_gap_eV": 0.92, "stable_charges": [1, -1], "further_charges_may_be_stable": true, "transition_levels": [{"charges": "+1/-1", "above_valence_band_eV": 0.55, "below_conduction_band_eV": 0.36}], "formation_energy_with_fermi_level_at_valence_band_top_eV": {"+1": 2.58, "-1": 3.68, "-2": 4.93, "-3": 6.05}, "formation_energy_with_fermi_level_in_mid_gap_eV": 3.03, "growth_for_these_energies": {"favours_the_defect": "most", "chemical_potentials_from_elements_at_0_K_eV": {"As": -0.12}, "in_equilibrium_with": ["the phases into which the crystal would decompose, in its place", "elemental Ag", "solid GaAs from the Materials Project", "solid AgGaSe₂ from the Materials Project", "solid Ga₂Se₃ from the Materials Project"]}, "opposite_growth": {"chemical_potentials_from_elements_at_0_K_eV": {"As": 0.0}, "in_equilibrium_with": ["the phases into which the crystal would decompose, in its place", "elemental As"], "adds_to_formation_energy_eV": 0.12}}, "ground_state": {"method": "r²SCAN+rVV10", "program": "our DFT code", "energy_above_hull_meV_per_atom": 24, "magnetic_order": "none"}, "notes_on_the_results": {"notes": ["Charges from +3 to −3 were calculated, in a supercell of 54 atoms whose images lie 11.9 Å apart. There, at one mean-value k-point, away from Γ, VASP relaxed 18 defect structures with PBEsol, and then, with r²SCAN+rVV10, the best at each charge that the defect held. A relaxation stops, often at its first step in the second functional, once it is predicted to gain under 4 meV more in the first or 8 meV in the second, and that gain is counted. One that runs out of steps may have up to 50 meV left. The size correction (after Kumagai and Oba) uses a static permittivity of 9.8 to 11.4 by axis, from our DFT code's perturbation theory with r²SCAN. That functional gives this crystal a direct gap of only 0.40 eV, so the permittivity is a rough one, from a coarse k-mesh that avoids the points of high symmetry.", "Aligned by the mean electrostatic potential, HSE06's valence-band top lies 0.29 eV below r²SCAN+rVV10's, and its conduction-band bottom 0.28 eV above r²SCAN+rVV10's, whose gap is 0.34 eV with the supercell's settings. Unless it is said below, a deep level stays put while those edges move, so its depth changes by that edge's shift.", "The level (+1/−1) takes more than one electron at once (negative U), and there the charge 0 lies 0.35 eV higher by a hydrogen-like estimate.", "At a charge of +1, its 4 nearest Ga (at first 2.43 Å away) move by up to 0.7 Å outwards and 0.5 Å inwards. At a charge of −1, its 4 nearest Ga (at first 2.43 Å away) move about 0.4 Å inwards.", "At a charge of −3 it or the atoms near it can rearrange, but the best such structure that was found misses being stable by 0.54 eV where it comes nearest: its 4 nearest Ga (at first 2.43 Å away) move about 0.6 Å inwards.", "These energies put the crystal 24 meV per atom above its competing phases of other formulas, which is within the functional's error, so it is taken as level with them, which narrows the chemical potentials' range or fixes them.", "With the Fermi level at the valence-band top, Se on As's site and a distant vacancy of Se together cost 1.0 eV less, so there this vacancy may turn into such a pair.", "The size correction reaches 1.7 eV, so the energy at a charge of −3 is less sure."]}, "run_times": {"this_property": ["Our DFT code, r²SCAN single point, 2 runs (6 atoms): 11 s (256 k-points) and 16 s (64 k-points) on 4 vCPUs.", "Our DFT code, r²SCAN single point with band energies, 4 runs (6 atoms): from 9 s (243 k-points, bands at 3 k-points) to 15 s (243 k-points, bands at 87 k-points) on 4 vCPUs, summing to 43 s.", "Our DFT code, HSE06 single point, 2 runs (6 atoms, 147 k-points): 32 to 40 s each on 16 vCPUs (AMD EPYC).", "Our DFT code, r²SCAN DFPT permittivity and Born charges with their ground state (6 atoms, 64 k-points): 4.3 min on 4 vCPUs (AMD EPYC).", "Our DFT code, r²SCAN DFPT Γ-point phonons with their ground state (6 atoms, 64 k-points): 12 min on 4 vCPUs (AMD EPYC).", "pydefect, finite-size charge corrections, 21 runs: 2 to 5 s each on 4 vCPUs (AMD EPYC), summing to 61 s.", "Its runs, timed or not, include those on the perfect crystal, and any on an element, but not those behind its hull of competing phases."]}}